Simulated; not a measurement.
{"material": "amorphous Si₈₈Zr₁₂ oxynitride with 72% N", "family": "silicate glasses and oxynitrides", "design": {"base": "Si", "second": "Zr", "second_percent": 12, "third": null, "third_percent": 0, "fourth": null, "fourth_percent": 0, "nitrogen": 72}, "nominal_atomic_percent": {"N": 42.86, "O": 16.67, "Si": 35.62, "Zr": 4.86}, "method": "The learned potential PET-MAD-S 1.6 cooled 6 melts of about 100 atoms (starting temperature 3600 to 4200 K) at 79 to 93 K/ps, with its pressure corrected to DFT's, to 45% of their starting temperature, and then to 300 K in a few ps. r²SCAN+rVV10 then relaxed each glass's atoms and volume at 0 K. Springs kept the hot anions from pairing. So fast a quench leaves more disorder than a real glass has, and the composition may really crystallise or unmix. VASP then calculated the cells in r²SCAN+rVV10 at one k-point, without spin. A cell counts as relaxed if no force is over 0.15 eV/Å. A learned potential proposes how the ions follow a strain or a field, and directions in which it slides are pinned. That can leave one cell's modulus a fifth too high. The moduli are Voigt's averages, an upper bound. Neighbours are counted within 1.32 times the cation's usual distance to its three nearest anions, and their means are over the cations. The mean bond length averages each kind of bond's median. The formation energy is from the elements' crystals and molecules, whose runs had their own cutoff and k-meshes, with no correction. The electrons' responses are plain r²SCAN's. The spectrum is of independent electrons on a finer mesh, with the empty bands raised by HSE06's shift. Tauc's line is fitted where α is 30,000 to 200,000 per cm, and no gap is given where it ends well below the cells' lowest transitions. The index is at 633 nm, from ε∞ in a finite field, with that spectrum's dispersion.", "check_against_measurements": {"summary": "Against measurements on dense films and bulk glasses of oxides and oxynitrides, this method's mean error, and its root-mean-square error in a change, were: density 1% low and 5% (45 cases); Young's modulus 18% low and 21% (29 cases); index 1% high and 3% (34 cases); dielectric constant κ 3% low and 37% (76 cases); Tauc gap 13% low and 23% (31 cases, and 1 with no value). Over amorphous materials of all sorts, they were 1% high and 2% for 50 bond lengths, and 1% high and 13% for 53 coordination numbers. No formation energy or thermal conductivity was compared.", "properties": {"density": {"bar": "met", "least_change_taken_as_resolved": "12%"}, "Young's modulus": {"bar": "missed, with an error in a change of 21% (23% among films), against a bar of 11% and 64% for predicting no change", "least_change_taken_as_resolved": "26%"}, "refractive index": {"bar": "missed, with an error in a change of 4.1% among films, against a bar of 3.5% and 19% for predicting no change", "least_change_taken_as_resolved": "7%"}, "dielectric constant κ": {"bar": "missed, with an error in a change of 37% (45% among films), against a bar of 15% and 90% for predicting no change", "least_change_taken_as_resolved": "45%"}, "Tauc gap": {"bar": "missed, with an error in a change of 23%, against a bar of 9% and 39% for predicting no change", "least_change_taken_as_resolved": "26%"}, "mean bond length": {"bar": "missed, with an error in a change of 2.7% among films, against a bar of 2% and 22% for predicting no change", "least_change_taken_as_resolved": "4%"}, "mean coordination number": {"bar": "missed, with an error in a change of 13% (15% among films), against a bar of 10% and 69% for predicting no change", "least_change_taken_as_resolved": "17%"}}}, "density_g_per_cm3": {"mean": 3.26, "standard_error": 0.045, "cells": 6}, "youngs_modulus_gpa": {"mean": 185.867, "standard_error": 8.548, "cells": 6}, "refractive_index": {"mean": 1.991, "standard_error": 0.016, "cells": 4}, "static_dielectric_constant": {"mean": 9.08, "standard_error": 0.26, "cells": 4}, "tauc_gap_ev": {"mean": 3.912, "standard_error": 0.09, "cells": 4}, "mean_coordination": {"mean": 4.211, "standard_error": 0.021, "cells": 6}, "mean_bond_length_angstrom": {"mean": 1.79, "standard_error": 0.005, "cells": 6}, "formation_energy_ev_per_atom": {"mean": -1.589, "standard_error": 0.004, "cells": 6}, "reuss_lower_bound_on_youngs_modulus_gpa": 177.88, "neighbours": {"N": {"Si": {"number": 2.637, "median_distance_angstrom": 1.734}, "Zr": {"number": 0.469, "median_distance_angstrom": 2.191}}, "O": {"Si": {"number": 1.8, "median_distance_angstrom": 1.648}, "Zr": {"number": 0.44, "median_distance_angstrom": 2.132}}, "Si": {"N": {"number": 3.169, "median_distance_angstrom": 1.734}, "O": {"number": 0.845, "median_distance_angstrom": 1.648}}, "Zr": {"N": {"number": 4.138, "median_distance_angstrom": 2.191}, "O": {"number": 1.517, "median_distance_angstrom": 2.132}}}, "spectrum": {"note": "Near and below the gap it includes the defect states that so fast a quench leaves.", "photon_energy_ev": [2.9, 3.4, 3.9, 4.4, 4.9, 5.4, 5.9, 6.4, 6.9], "epsilon_2": [0.0, 0.016, 0.073, 0.231, 0.516, 1.074, 1.511, 1.783, 2.11]}, "notes_on_the_results": {"remarks": ["HSE06's highest filled and lowest empty levels at Γ, which may be a defect's, lie 4.25, 3.52, 3.48, 3.32 eV apart in the cells. It puts the six levels on each side of the gap 0.97 eV further apart, on average, than r²SCAN does.", "Tauc's line is fitted to the cells' mean r²SCAN spectrum of independent electrons, raised by that much, where α is 30,000 to 200,000 cm⁻¹. α first reaches 10,000 cm⁻¹ at 4.10 eV and 100,000 cm⁻¹ at 5.25 eV.", "The cells' own indices are 1.968, 2.028, 2.007, 1.960, and those cells' mean density is 3.211 g/cm³."]}, "run_times": ["melt and quench on the learned potential PET-MAD-S 1.6 (with VASP's single points, to correct its pressure), 6 runs (99 to 101 atoms): 5,635 to 5,895 s each on 4 vCPUs (AMD EPYC).", "r²SCAN+rVV10 relaxation in VASP, 6 runs (99 to 101 atoms): 230 to 672 s each on 16 vCPUs (AMD EPYC, Intel Xeon).", "r²SCAN response to a field in VASP, 4 runs (99 to 101 atoms): 938 to 2,316 s each on 16 vCPUs (AMD EPYC, Intel Xeon).", "r²SCAN+rVV10 force constants in VASP, 4 runs (99 to 101 atoms): 385 to 615 s each on 16 vCPUs (AMD EPYC, Intel Xeon).", "r²SCAN+rVV10 elastic constants in VASP, 6 runs (99 to 101 atoms): 625 to 1,372 s each on 16 vCPUs (AMD EPYC, Intel Xeon).", "HSE06 levels in VASP, 4 runs (99 to 101 atoms): 150 to 172 s each on 16 vCPUs (AMD EPYC).", "r²SCAN optical spectrum in VASP, 4 runs (99 to 101 atoms): 312 to 1,269 s each on 16 vCPUs (AMD EPYC, Intel Xeon)."]}